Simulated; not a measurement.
{"formula": "La2GeI2", "space_group": "R-3m", "property": "Seebeck coefficient against doping and temperature", "of": {"carriers": "electrons"}, "method": {"name": "Boltzmann equation at a constant relaxation time, on r²SCAN's bands with spin–orbit coupling and without rVV10", "program": "The DFT code and BoltzTraP2 26.3.1", "known_error": "In our tests on 18 doped crystals with gaps under 1 eV in r²SCAN, it missed 76 measured coefficients by 24 μV/K in the median, and nine in ten by under 100. Our checks add no k-points between the lines that a note describes, so a value can occasionally be off by several times what they show, above all where many bands cross near an edge, as in a supercell."}, "notes": ["The undoped values hang on the gap, and the coefficient above all on the assumption that electrons and holes have the same relaxation time. At 300 K they hold only for a perfect crystal, since a real one's defects can outnumber so few carriers.", "Each mass is that of one parabolic band with as many electrons and the same conductivity or Seebeck coefficient. Those are of the electrons alone, and count the undoped crystal's own among them.", "While one sign of carrier conducts, the coefficient depends on how the relaxation time changes with energy, and not on its length. The second set of values has scattering in proportion to the density of states, which in doped crystals missed measurements by more, nearly always falling short, and sometimes had the wrong sign.", "The highest power factor is sought among the dopings of 10¹⁷ to 10²¹ per cm³ that give the coefficient the carriers' own sign, and leave the Fermi level within 0.5 eV of the gap.", "Doping only moves the Fermi level in the static crystal's bands, which is crude at 10²¹ per cm³. Phonon drag and polarons are left out, and whether the crystal can be so doped or so heated isn't calculated."], "caution": "Some of these results are doubtful; see the notes after them.", "values": {"net_doping_per_cm3": [1e+18, 1e+19, 1e+20, 1e+21], "seebeck_coefficient_microvolt_per_K": {"300 K": [-589, -390, -194, -36], "600 K": [-368, -436, -253, -72], "900 K": [-218, -266, -278, -100]}, "seebeck_coefficient_with_scattering_by_density_of_states_microvolt_per_K": {"300 K": [-577, -379, -185, -29], "600 K": [-487, -434, -243, -61], "900 K": [-349, -353, -271, -86]}, "seebeck_coefficient_by_axis_microvolt_per_K": {"a": {"300 K": [-589, -390, -194, -36], "600 K": [-372, -437, -253, -72], "900 K": [-220, -268, -278, -100]}, "c": {"300 K": [-529, -331, -143, -43], "600 K": [253, -310, -224, -84], "900 K": [225, 148, -210, -120]}}, "conductivity_over_relaxation_time_1e18_per_ohm_m_s": {"300 K": [0.057, 0.57, 5.6, 46], "600 K": [0.15, 0.55, 5.2, 45], "900 K": [1.2, 1.4, 5.0, 43]}, "conductivity_over_relaxation_time_by_axis_1e18_per_ohm_m_s": {"a": {"300 K": [0.086, 0.86, 8.4, 69], "600 K": [0.22, 0.82, 7.8, 67], "900 K": [1.8, 2.1, 7.5, 64]}, "c": {"300 K": [0.00053, 0.0051, 0.041, 0.21], "600 K": [0.0022, 0.0037, 0.03, 0.22], "900 K": [0.018, 0.017, 0.029, 0.22]}}, "undoped_seebeck_coefficient_microvolt_per_K": {"300 K": -486, "600 K": -273, "900 K": -212}, "undoped_seebeck_coefficient_with_scattering_by_density_of_states_microvolt_per_K": {"300 K": -526, "600 K": -457, "900 K": -348}, "undoped_seebeck_coefficient_by_axis_microvolt_per_K": {"a": {"300 K": -500, "600 K": -278, "900 K": -214}, "c": {"300 K": 704, "600 K": 369, "900 K": 233}}, "undoped_conductivity_over_relaxation_time_1e18_per_ohm_m_s": {"300 K": 0.00021, "600 K": 0.12, "900 K": 1.2}, "undoped_conductivity_over_relaxation_time_by_axis_1e18_per_ohm_m_s": {"a": {"300 K": 0.00031, "600 K": 0.18, "900 K": 1.8}, "c": {"300 K": 7.4e-06, "600 K": 0.0025, "900 K": 0.018}}, "undoped_carriers_of_each_sign_per_cm3": {"300 K": 2700000000000000.0, "600 K": 1.7e+18, "900 K": 1.9e+19}, "fermi_level_above_the_conduction_band_bottom_eV": {"300 K": [-0.12, -0.06, 0.01, 0.18], "600 K": [-0.24, -0.16, -0.04, 0.18], "900 K": [-0.23, -0.21, -0.09, 0.17]}, "conductivity_mass_in_electron_masses": {"300 K": [0.49, 0.49, 0.5, 0.61], "600 K": [0.53, 0.53, 0.54, 0.63], "900 K": [0.58, 0.58, 0.58, 0.66]}, "seebeck_mass_in_electron_masses": {"300 K": [2.1, 2.1, 2.0, 1.2], "600 K": [1.7, 1.7, 1.6, 1.2], "900 K": [1.5, 1.5, 1.4, 1.2]}, "highest_power_factor_over_relaxation_time_1e10_W_per_m_K2_s": {"300 K": 21, "600 K": 39, "900 K": 55}, "doping_at_that_power_factor_per_cm3": {"300 K": 1e+20, "600 K": 3e+20, "900 K": 4e+20}, "seebeck_coefficient_at_that_power_factor_microvolt_per_K": {"300 K": -171, "600 K": -172, "900 K": -172}, "gap_of_these_bands_eV": 0.54}, "structure": {"cell": {"a": 4.47, "c": 32.493}, "sites": [["La", "6c", 0, 0, 0.3851], ["Ge", "3a", 0, 0, 0], ["I", "6c", 0, 0, 0.2183]], "relaxed_in": "r²SCAN+rVV10", "starting_structure": "a measured one from the Crystallography Open Database"}, "ground_state": {"method": "r²SCAN+rVV10", "program": "dft", "energy_above_hull_meV_per_atom": 0, "magnetic_order": "none"}, "notes_on_the_results": {"notes": ["The undoped crystal's own electrons and holes change the coefficient by 10 μV/K or more up to 10¹⁹ per cm³ at 600 K and up to 10²⁰ at 900 K, and the second set's often at heavier doping and lower temperature too. Those values hang on the gap, and on giving electrons and holes the same relaxation time. r²SCAN usually makes a gap too narrow. HSE06 gives these bands a gap of 0.60 eV.", "The bands have a gap of 0.54 eV, against a gap of 0.62 eV without spin–orbit coupling. r²SCAN puts empty f bands too low and filled ones too high, so these results would be unreliable if the narrow f bands of La lay near a band edge, which this calculation doesn't tell.", "Within 0.3 eV of their bottom, the conduction bands have minima at the zone-boundary point k = (0.5, 0, 0.5) (3 valleys). Here k is in the reciprocal axes of the conventional cell. Valleys with a barrier of under 15 meV between them count as one. Where two bands cross, the interpolation can make the crossing look like a valley.", "The sums count the calculated bands' states within 1.2 eV of the band edges, with BoltzTraP2's limit on the Fermi function's argument (fd._FD_XMAX) set to 60. For the second set, our script finds the mean squared velocity at each energy in bins of 0.005 meV, on up to eight randomly shifted k-meshes.", "BoltzTraP2 interpolated the bands from 1,187 k-points that symmetry leaves distinct, and misses further points near the edges by about 1 meV. The crystal's lattice planes lie up to 10.8 Å apart, so each k-point near a band edge was put on a line of 16 across the zone, at right angles to those planes. As a check, the sums were repeated with lines of half as many, and with a Fourier series that is smoother from one line to the next, each time with other random shifts. That changes the given tables of Seebeck coefficients and conductivities by 1% or less, with a coefficient's size taken as at least 86 μV/K and at most 500.", "The values without an axis are for grains of all orientations side by side. It can conduct under 5% as well along c as it does at best, so the coefficient there is of little use, and a few carriers of the other sign can set it.", "The remaining notes are on the crystal's structure and ground state.", "At its size, the gap in r²SCAN+rVV10 is typically 20 to 40% too narrow, by our tests, and can be under half the real one."]}, "run_times": {"this_property": ["r²SCAN single point, 2 runs (5 atoms): 6 s (50 k-points) and 8 s (338 k-points) on 4 vCPUs (AMD EPYC).", "r²SCAN single point with band energies, 2 runs (5 atoms, 121 k-points): 9 s (bands at 95 k-points) and 9 s (bands at 34 k-points) on 4 vCPUs (AMD EPYC).", "r²SCAN+SOC single point with band energies, 3 runs (5 atoms, 98 k-points): from 13 s (bands at 143 k-points) to 23 s (bands at 207 k-points) on 16 vCPUs, summing to 52 s.", "r²SCAN+SOC single point with band energies, 4 runs (5 atoms, 98 k-points): from 2.6 min to 3.2 min (both of those: bands at 208 k-points) on 4 vCPUs (Intel Xeon), summing to 11 min.", "BoltzTraP2, band interpolation and Boltzmann transport, 3 runs (5 atoms, 5 bands): from 11 s (599 irreducible k-points) to 15 s (1,187 irreducible k-points) on 4 vCPUs (AMD EPYC), summing to 38 s.", "BoltzTraP2, band interpolation and search for valleys (5 atoms, 5 bands, 360 irreducible k-points): 4 s on 4 vCPUs (AMD EPYC).", "Together these used 63 vCPU-minutes."]}}